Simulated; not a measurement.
{"formula": "Co2NbAl", "space_group": "Fm-3m", "property": "optical response and colour of a metal", "method": {"name": "r²SCAN", "program": "dft", "known_error": "In our tests on 21 metals, its reflectance near 633 nm missed the measured one by 4 percentage points in the median, but by 19 to 28 in copper, TiN and AuAl₂, and in an earlier test by 38 in VN."}, "notes": ["The spectrum is that of independent particles, without local fields or spin–orbit coupling. The free electrons' damping isn't calculated, but taken as 0.1 eV. The transitions between bands are smeared by 0.1 eV, and their lifetimes, which would smooth peaks and dips, are left out.", "A reflectance is a flat surface's at normal incidence, and the colour is that of its mirror reflection in daylight. They and ε are means over polarisations. The film is free-standing and has that mean ε, and the sunlight is AM1.5G. The sphere is far smaller than the wavelength, and a value for a range is a mean over photon energy.", "These are the figures of the magnetic order that is given, and can change much with that order. The plasma energy and colour can be far off if the moments are false.", "The lowest plasmon is taken as the first energy at which ε₁ rises through zero with an ε₂ under 2, or under 5 if that zero is sharp. The strongest peak of energy loss can lie far higher. Over 8 eV ε₁ often grazes zero, so the plasmon can be many eV wide, and another zero could have counted. Its energy hasn't been tested against measurement.", "The remaining notes are on the crystal's structure and ground state.", "r²SCAN can give a metal moments that are too large, or that the real one lacks, and can choose the wrong order."], "structure": {"cell": {"a": 5.935}, "sites": [["Co", "8c", 0.25, 0.25, 0.25], ["Nb", "4a", 0, 0, 0], ["Al", "4b", 0.5, 0.5, 0.5]], "relaxed_in": "r²SCAN", "starting_structure": "a calculated one from the Materials Project"}, "values": {"unscreened_plasma_energy_of_free_electrons_eV": 3.04, "lowest_plasmon_eV": 16.78, "interband_onset_eV": null, "reflectance_percent": {"450 nm": 64, "550 nm": 58, "633 nm": 50, "650 nm": 49}, "permittivity_at_633_nm": {"ε1": 30, "ε2": 13}, "interband_ε2": {"0.5 eV": 16, "0.75 eV": 16, "1 eV": 15, "1.25 eV": 13, "1.5 eV": 10, "2 eV": 14, "3 eV": 35, "5 eV": 8.5}, "colour_CIELAB": {"L*": 80, "a*": -3, "b*": -6, "C*": 7}, "sunlight_absorbed_by_an_opaque_piece_percent": 49, "daylight_through_a_10_nm_film_percent": 13, "absorption_of_a_small_sphere_in_water_um2_per_um3": {"400 to 700 nm": 4.8, "700 to 1350 nm": 3.0}, "mean_interband_ε2_from_800_to_2500_nm": 15}, "ground_state": {"method": "r²SCAN", "program": "dft", "energy_above_hull_meV_per_atom": 0, "magnetic_order": "ferromagnetic"}, "notes_on_the_results": {"notes": ["The mean ε₁ first rises through zero at 0.51 eV, but with an ε₂ of 23 that is too damped to count as a plasmon. The lowest zero that is sharp, or has little loss, is the plasmon at 16.78 eV.", "Up to 8 eV, the mean ε₂ of the transitions between bands has local peaks of 17 at 0.6 eV and 45 at 2.8 eV. It is already over 1 at 0.3 eV, the lowest energy that is looked at, so no onset is given. A clear window, in which it stays under 1 just above the plasmon, is looked for only where the plasmon lies under 5 eV.", "Between 0.5 and 5 eV, a small sphere of it in water absorbs with its most prominent peak at 1.24 eV, where its cross-section for each volume is 3.6 μm² per μm³ and ε is 14 + 14i. By 5 eV that cross-section has risen further, to 59. The sphere's plasmon needs ε₁ near −3.5 and a small ε₂."]}, "run_times": {"this_property": ["r²SCAN single point with independent-particle optics (4 atoms, 16×16×16 k-mesh, 33 empty bands, spin-polarised): 3.5 min on 4 vCPUs (AMD EPYC)."]}}